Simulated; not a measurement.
{"formula": "Cs3HIBr", "space_group": "P2_1/m", "property": "relaxed structure and formation energy", "method": {"name": "r²SCAN+rVV10", "program": "dft"}, "notes": ["A learned potential took the relaxation's first steps, and DFT finished it. No distortion of lower symmetry was looked for, except any that an order of spins or orbitals brings, so the crystal may be unstable against one.", "The values with spin–orbit coupling rest on a further run, with no atom moved. All the others leave it out.", "The hull is built from a list of measured and predicted phases of these elements, in the same method. Most of those were relaxed by a learned potential and then loosely by DFT, which in a few left the potential's cell as it was.", "A label such as Cs1 counts that element's sites, in the structure's order.", "The formation energy is relative to bcc Cs, H₂ molecules, solid I₂ and solid Br₂.", "Our list of phases has no other structure of this formula, so none was compared.", "The gap in r²SCAN+rVV10 is typically 20 to 30% too narrow, by our tests."], "values": {"formation_energy_eV_per_atom": -1.345, "energy_above_hull_meV_per_atom": 42, "cohesive_energy_eV_per_atom": 2.61, "band_gap_eV": 3.16, "gap_is_direct": false, "least_direct_gap_eV": 3.41, "density_g_per_cm3": 3.93, "volume_Å3_per_atom": 42.67, "magnetic_order": "none", "formation_energy_with_spin_orbit_eV_per_atom": -1.34, "band_gap_with_spin_orbit_eV": 3.16, "least_direct_gap_with_spin_orbit_eV": 3.41, "dimensions_of_bonding": 3, "is_polar": false, "nearest_neighbours_Å": {"Cs–H": 2.87, "Cs–Br": 3.6, "Cs–I": 3.85}, "neighbours": {"Cs1": "1 H at 2.87 Å, 3 Br (2 at 3.60 and 1 at 3.68 Å) and 2 I at 3.88 Å [CsHBr₃I₂ octahedron, angles 78 to 105°]", "Cs2": "3 H (2 at 3.00 and 1 at 3.05 Å), 1 Br at 3.97 Å and 3 I (2 at 4.02 and 1 at 4.12 Å) [1 more I at 4.76 Å]", "Cs3": "1 H at 3.01 Å, 3 Br at 3.61 Å and 2 I at 3.85 Å [CsHBr₃I₂ octahedron, angles 76 to 105°]", "H": "5 Cs at 2.87 to 3.05 Å", "I": "7 Cs at 3.85 to 4.12 Å", "Br": "7 Cs at 3.60 to 3.97 Å"}, "lowest_mixture_of_other_formulas": [{"formula": "CsBr", "space_group": "Pm-3m", "share_of_atoms": 0.333, "formation_energy_eV_per_atom": -2.06, "structure_is_from": "the Materials Project"}, {"formula": "CsH", "space_group": "Pm-3m", "share_of_atoms": 0.333, "formation_energy_eV_per_atom": -0.3, "structure_is_from": "the Materials Project"}, {"formula": "CsI", "space_group": "Pm-3m", "share_of_atoms": 0.333, "formation_energy_eV_per_atom": -1.802, "structure_is_from": "the Materials Project"}], "energy_above_that_mixture_meV_per_atom": 42}, "structure": {"cell": {"a": 8.509, "b": 5.465, "c": 11.296, "beta": 102.89}, "sites": [["Cs", "2e", 0.0291, 0.25, 0.1573], ["Cs", "2e", 0.1912, 0.25, 0.5544], ["Cs", "2e", 0.5457, 0.25, 0.1994], ["H", "2e", 0.8786, 0.25, 0.3605], ["I", "2e", 0.6862, 0.25, 0.6696], ["Br", "2e", 0.2524, 0.25, 0.9136]], "relaxed_in": "r²SCAN+rVV10", "before_relaxation": {"source": "a calculated one from the Alexandria database", "space_group": "P2_1/m", "cell": {"a": 8.844, "b": 5.182, "c": 12.822, "beta": 101.88}, "sites": [["Cs", "2e", 0.0395, 0.25, 0.1732], ["Cs", "2e", 0.2082, 0.25, 0.5272], ["Cs", "2e", 0.5635, 0.25, 0.1784], ["H", "2e", 0.8736, 0.25, 0.3614], ["I", "2e", 0.6549, 0.25, 0.6787], ["Br", "2e", 0.2379, 0.25, 0.9445]]}}, "notes_on_the_results": {"notes": ["The CsH in the mixture lies 7 meV per atom below a measured form, which is in space group Fm-3m (COD 9008622).", "No moments survive from a start with parallel spins.", "The band gap is indirect, from the zone-boundary point k = (0, 0.5, 0.5) to Γ. The least direct gap lies at Γ. Here k is in the reciprocal axes of the conventional cell."], "on_the_method": {"known_error": "On compounds with a large volume per atom in our tests, it missed measured formation enthalpies by 0.06 eV per atom and volumes by 1.7% on average. Its competing phases and elements may have used any of our builds. Put on one zero, their energies agreed within 0.13 meV per atom in nine of ten, but about one magnetic run in fifty ended in another state."}}, "run_times": {"relaxation_and_ground_state": ["The learned potential PET-MAD, first guess at the structure, which DFT may not use (12 atoms): 13 s on 4 vCPUs (AMD EPYC).", "r²SCAN+rVV10 single point, 2 runs (12 atoms): 18 s (12 k-points) and 29 s (18 k-points, spin-polarised) on 4 vCPUs (Intel Xeon).", "r²SCAN+rVV10 relaxation, 3 runs (12 atoms): from 7 s (18 k-points, 2 steps) to 21 s (18 k-points, 11 steps) on 16 vCPUs (Intel Xeon), summing to 44 s.", "r²SCAN+rVV10 single point with band energies, 2 runs (12 atoms, 18 k-points): 15 s (bands at 28 k-points) and 16 s (bands at 55 k-points) on 16 vCPUs (Intel Xeon).", "r²SCAN+rVV10 single point with band energies (12 atoms, 18 k-points, bands at 8 k-points): 26 s on 4 vCPUs (Intel Xeon).", "r²SCAN+rVV10+SOC single point with band energies (12 atoms, 12 k-points, bands at 12 k-points): 30 s on 16 vCPUs (Intel Xeon).", "Together these used 34 vCPU-minutes."]}}